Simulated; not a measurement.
{"formula": "Ca4AsPO", "space_group": "I4mm", "property": "phonon spectrum", "method": {"name": "harmonic phonons by finite displacements in r²SCAN", "program": "The DFT code for the forces and phonopy 4.13 for the interpolation, with our own scripts for the force constants and sums", "known_error": "In our tests of r²SCAN on insulators without moments, the highest optical frequency at Γ, without any longitudinal shift, was typically 1.3% from the measured one (91 crystals) and the entropy at 298 K 1.2% (62), with nine in ten within about 6 and 4%, but one soft polar mode was 30% too low."}, "notes": ["The force constants are from frozen waves at 4 distinct wavevectors, on a superlattice that is at least 9 Å across.", "The LO–TO splitting is from Born charges and ε∞ found by perturbation theory with r²SCAN.", "The optical frequencies at Γ are without the shift of the longitudinal modes.", "On a superlattice under 10 Å across the displacements may be off by 5% or more, since it has few of the long waves on which they rest.", "The sums over the modes are given whether or not the crystal survives to each temperature, and leave out anharmonicity and thermal expansion.", "An instability between the calculated wavevectors could be missed, as could a weak one to a uniform strain.", "The Debye temperature is that of a Debye spectrum with the same mean frequency, and can lie far from the usual one, which rests on the sound waves.", "The dispersion's lines are in the reciprocal axes of the conventional cell, and run from Γ up to the wave that doubles the primitive cell. A point with * is interpolated, which is least sure for the lowest branches, and can make a real mode imaginary. At ζ = 0 the longitudinal modes have their shift for that direction. On a superlattice under 10 Å across, a low mode with * can be off by half or more, as one was in our test of HfVGe.", "Wavevectors q are in the reciprocal axes of the conventional cell.", "The remaining notes are on the crystal's structure and ground state.", "The gap in r²SCAN is typically 20 to 30% too narrow, by our tests."], "values": {"has_imaginary_modes": false, "highest_frequency_cm-1": 502, "optical_frequencies_at_gamma_cm-1": [105, 105, 127, 127, 129, 134, 134, 141, 173, 173, 182, 216, 256, 259, 259, 315, 445, 445], "highest_longitudinal_frequency_at_gamma_cm-1": 487, "frequencies_at_zone_boundary_cm-1": {"q = (1/2, 1/2, 0)": [51, 72, 85, 108, 126, 131, 133, 139, 142, 183, 186, 199, 200, 204, 220, 241, 259, 277, 399, 486, 486], "q = (0, 0, 1)": [61, 61, 95, 95, 113, 124, 124, 128, 130, 130, 141, 174, 174, 195, 212, 259, 259, 295, 357, 445, 445], "q = (1/2, 0, 1/2)": [78, 92, 98, 103, 116, 118, 133, 152, 153, 158, 191, 191, 204, 227, 228, 235, 251, 266, 343, 448, 502]}, "dispersion_cm-1": {"(ζ, 0, 0)": {"ζ = 0": [0, 0, 0, 105, 126, 127, 129, 129, 134, 135, 141, 173, 182, 216, 226, 256, 259, 280, 315, 445, 487], "ζ = 1/4*": [62, 69, 98, 100, 107, 115, 129, 139, 142, 162, 167, 178, 187, 210, 240, 246, 255, 295, 306, 446, 496], "ζ = 1/2*": [80, 87, 97, 104, 118, 119, 135, 150, 152, 160, 187, 191, 205, 226, 227, 241, 249, 265, 343, 448, 502], "ζ = 3/4*": [70, 75, 86, 100, 119, 122, 131, 135, 145, 148, 162, 179, 195, 216, 222, 248, 269, 299, 308, 446, 484], "ζ = 1": [61, 61, 95, 95, 113, 124, 124, 128, 130, 130, 141, 174, 174, 195, 212, 259, 259, 295, 357, 445, 445]}, "(ζ, ζ, 0)": {"ζ = 0": [0, 0, 0, 105, 126, 127, 129, 129, 134, 135, 141, 173, 182, 216, 226, 256, 259, 280, 315, 445, 487], "ζ = 1/8*": [50, 52, 77, 105, 106, 116, 131, 131, 145, 150, 163, 174, 180, 212, 232, 255, 258, 292, 304, 447, 491], "ζ = 1/4*": [81, 88, 100, 101, 111, 112, 124, 134, 158, 172, 176, 183, 188, 211, 236, 255, 257, 280, 329, 459, 495], "ζ = 3/8*": [67, 81, 93, 114, 119, 125, 128, 131, 151, 182, 183, 192, 197, 207, 232, 247, 262, 269, 376, 477, 491], "ζ = 1/2": [51, 72, 85, 108, 126, 131, 133, 139, 142, 183, 186, 199, 200, 204, 220, 241, 259, 277, 399, 486, 486]}, "(0, 0, ζ)": {"ζ = 0": [0, 0, 0, 105, 105, 127, 127, 134, 134, 141, 156, 173, 173, 198, 224, 259, 259, 305, 349, 445, 445], "ζ = 1/4*": [21, 21, 34, 104, 104, 126, 126, 134, 134, 141, 155, 173, 173, 196, 223, 259, 259, 303, 351, 445, 445], "ζ = 1/2*": [40, 40, 67, 101, 101, 125, 125, 132, 132, 141, 150, 174, 174, 194, 220, 259, 259, 299, 354, 445, 445], "ζ = 3/4*": [55, 55, 95, 97, 97, 124, 124, 131, 131, 140, 141, 174, 174, 194, 215, 259, 259, 296, 356, 445, 445], "ζ = 1": [61, 61, 95, 95, 113, 124, 124, 128, 130, 130, 141, 174, 174, 195, 212, 259, 259, 295, 357, 445, 445]}}, "density_of_states": {"bin_width_cm-1": 40, "percent_of_modes": [0, 7, 17, 21, 15, 12, 12, 3, 3, 1, 0, 5, 5]}, "mean_frequency_cm-1": 202, "mean_frequency_by_element_cm-1": {"Ca": 181, "As": 129, "P": 200, "O": 359}, "debye_temperature_of_the_mean_frequency_K": 387, "widest_gap_cm-1": 46, "branch_groups": [{"branches": 19, "range_cm-1": [0, 399], "kinetic_energy_percent": {"Ca": 62, "As": 16, "P": 16}}, {"branches": 2, "range_cm-1": [445, 502], "kinetic_energy_percent": {"O": 85, "Ca": 14}}], "zero_point_energy_meV_per_atom": 37.5, "vibrational_free_energy_meV_per_atom": {"50 K": 37, "100 K": 34, "200 K": 18, "298 K": -9, "600 K": -133, "1000 K": -355}, "vibrational_entropy_J_per_K_mol_atoms": {"50 K": 2.5, "100 K": 9.5, "200 K": 21.7, "298 K": 30.3, "600 K": 46.9, "1000 K": 59.4}, "isochoric_heat_capacity_J_per_K_mol_atoms": {"50 K": 6.0, "100 K": 14.1, "200 K": 20.6, "298 K": 22.7, "600 K": 24.3, "1000 K": 24.7}, "isochoric_specific_heat_at_298_K_J_per_g_K": 0.563, "mean_on_site_force_constant_N_per_m": {"Ca": 95, "As": 81, "P": 79, "O": 141}, "rms_displacement_along_one_axis_at_298_K_Å": {"Ca": 0.106, "As": 0.089, "P": 0.094, "O": 0.105}, "rms_displacement_along_one_axis_at_0_K_Å": {"Ca": 0.054, "As": 0.044, "P": 0.055, "O": 0.063}, "rms_displacement_by_axis_at_298_K_Å": {"Ca": {"c": 0.104, "perpendicular to c": 0.107}, "As": {"c": 0.077, "perpendicular to c": 0.095}, "P": {"c": 0.081, "perpendicular to c": 0.1}, "O": {"c": 0.152, "perpendicular to c": 0.071}}}, "structure": {"cell": {"a": 4.508, "c": 15.245}, "sites": [["Ca", "2a", 0, 0, 0], ["Ca", "2a", 0, 0, 0.3455], ["Ca", "4b", 0, 0.5, 0.1679], ["As", "2a", 0, 0, 0.8071], ["P", "2a", 0, 0, 0.5342], ["O", "2a", 0, 0, 0.164]], "relaxed_in": "r²SCAN", "starting_structure": "a calculated one from the Alexandria database"}, "ground_state": {"method": "r²SCAN", "program": "dft", "energy_above_hull_meV_per_atom": 1, "magnetic_order": "none"}, "notes_on_the_results": {"notes": ["The zone's boundary is listed only where a wave doubles the cell. The softest mode there has 97% of its kinetic energy on Ca. Ca moves furthest."]}, "run_times": {"this_property": ["r²SCAN single point, 13 runs (7 atoms, 200 k-points): 14 to 27 s each on 4 vCPUs (AMD EPYC), summing to 5.0 min.", "r²SCAN single point, 27 runs (14 atoms, 100 k-points): 11 to 19 s each on 16 vCPUs, summing to 6.2 min.", "r²SCAN DFPT permittivity and Born charges with their ground state (7 atoms, 100 k-points, 600-point k-mesh for the density and further k-points of its own for the field's response): 80 s on 4 vCPUs (AMD EPYC).", "phonopy, phonon spectrum and thermal properties from given force constants (7 atoms): 1 s on 4 vCPUs (AMD EPYC).", "phonopy, phonon density of states from given force constants (7 atoms): 2 s on 4 vCPUs (AMD EPYC).", "phonopy, phonon dispersion from given force constants (7 atoms): 1 s on 4 vCPUs (AMD EPYC).", "Together these used 2.1 vCPU-hours."]}}